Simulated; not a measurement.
{"formula": "Cu2MgO4", "space_group": "I4_1/a", "property": "point defect", "of": {"defect": "Cl on O's site"}, "method": {"name": "DD-RSH-CAM supercell at one k-point, with the atoms held where r²SCAN left them after a search in PBEsol, and corrected for its size", "program": "VASP 6.6.1, with our DFT code for the band gap and the permittivities, and pydefect 0.10.1 for the correction", "known_error": "Seventeen donors' levels were 0.19 eV from measured ones on average, but the six deeper than 0.1 eV were 0.4 off and the worst 1.7."}, "notes": ["Charges from +1 to −1 were calculated, in a supercell of 84 atoms whose images lie 9.7 Å apart. There, at one mean-value k-point, away from Γ, VASP relaxed ten defect structures with PBEsol, and then, with r²SCAN, the best at each charge that the defect held. A relaxation stops, often at its first step in the second functional, once it is predicted to gain under 4 meV more in the first or 8 meV in the second, and that gain is counted. One that runs out of steps may have up to 50 meV left. The size correction (after Kumagai and Oba) uses a static permittivity of 11 to 24 by axis.", "The remaining notes are on the crystal's structure and ground state.", "In our tests on oxides and fluorides of Cu or Ag that is beyond divalent, the gap in r²SCAN was typically 45 to 65% narrower than HSE06's, which may itself be too wide."], "caution": "Some of these results are doubtful; see the notes after them.", "structure": {"origin_choice": 2, "cell": {"a": 5.368, "c": 9.313}, "sites": [["Cu", "8c", 0, 0, 0], ["Mg", "4b", 0, 0.25, 0.625], ["O", "16f", 0.1569, 0.0468, 0.8272]], "relaxed_in": "r²SCAN", "starting_structure": "a calculated one from the Alexandria database"}, "values": {"host_band_gap_eV": 2.7, "stable_charges": null, "transition_levels": null}, "ground_state": {"method": "r²SCAN", "program": "our DFT code", "energy_above_hull_meV_per_atom": 12, "magnetic_order": "none"}, "notes_on_the_results": {"notes": ["VASP then ran DD-RSH-CAM on two of the defect's structures and on the perfect cell, with the atoms held. Those are the states that were stable in r²SCAN or might become so, and the hybrid hasn't tested any other charge. The valence-band top is the perfect cell's highest level, moved by r²SCAN's step from its k-point to the true top, and the gap of 2.7 eV is DD-RSH-CAM's by our DFT code. DD-RSH-CAM's share of exact exchange falls from 100% at short range to 11% at long range, which is the inverse of the crystal's electronic permittivity, and is half way between at 0.3 Å. In our tests DD-RSH-CAM gives Cu₂O its measured gap, but makes those of CuCl, CuBr and CuI 0.5 to 0.8 eV too wide.", "The defect seems to be neutral at every Fermi level, with no level found in the gap. No positive state was found to be stable in the gap. No negative state was found to be stable in the gap.", "Counting from the valence-band top, the study from r²SCAN's energies, in HSE06's gap of 2.1 eV, has (+1/0) shallow, about 0.12 eV from the conduction-band bottom by a hydrogen-like model.", "At a charge of 0, with one unpaired electron, it has 2 Cu at 2.10 Å, 2 Mg at 2.47 to 2.54 Å and 1 O at 2.54 Å, where O had 2 Cu at 1.83 Å, 2 Mg at 2.19 to 2.33 Å and 1 O at 2.46 Å.", "At a charge of 0, DD-RSH-CAM leaves a force of 1.0 eV/Å, net of any in the perfect cell, on an atom, so that state might gain up to some tenths of an eV by relaxing.", "At a charge of 0 the host's own atoms have taken moments in the hybrid, which the runs without spin lack. That can make it far too stable, so these levels and energies can't be trusted. At a charge of −1 the extra electrons spread widely from each of the search's usual starting structures that settled in PBEsol, whose conduction band lies too low. So four distorted starting structures were relaxed again at a k-point where that band lies 0.20 eV higher. None gave a settled structure with those electrons localised in the gap. A DX centre isn't ruled out.", "In our runs such a defect very seldom keeps an odd electron at every Fermi level, so another stable charge and its level may well have been missed. Only the nearest neighbours are listed, so longer bonds may be left out."]}, "run_times": {"this_property": ["Our DFT code, r²SCAN DFPT permittivity and Born charges with their ground state (14 atoms, 6×6×6 k-mesh, further k-points of its own for the field's response): 14 s on 16 vCPUs (AMD EPYC).", "Our DFT code, RPA@r²SCAN dielectric matrix at one q-point with its ground state (14 atoms, 4 k-points, 1,204 empty bands, 150 eV screening cutoff): 33 s on 16 vCPUs (Intel Xeon).", "Our DFT code, DD-RSH-CAM single point (14 atoms, 5×5×5 k-mesh): 68 s on 16 vCPUs (Intel Xeon).", "Our DFT code, DD-RSH-CAM's screened stand-in single point with band energies (14 atoms, 5×5×5 k-mesh, bands at 1 k-point): 1.7 min on 16 vCPUs (Intel Xeon).", "Our DFT code, r²SCAN single point (14 atoms, 75 k-points): 3 s on 4 vCPUs (AMD EPYC).", "Our DFT code, HSE06 single point with band energies (14 atoms, 5×5×5 k-mesh, bands at 1 k-point): 47 s on 16 vCPUs (Intel Xeon).", "Our DFT code, r²SCAN single point with band energies (14 atoms, 128 k-points, bands at 4 k-points): 4 s on 4 vCPUs (AMD EPYC).", "Our DFT code, r²SCAN DFPT Γ-point phonons, permittivity and Born charges with their ground state (14 atoms, 6×6×6 k-mesh, further k-points of its own for the field's response): 47 s on 16 vCPUs (AMD EPYC).", "pydefect, finite-size charge corrections, 10 runs: 1 to 3 s each on 4 vCPUs, summing to 20 s.", "Its runs, timed or not, include those on the perfect crystal, and the semilocal search for the defect's structures."]}}